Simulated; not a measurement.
{"material": "Re(0001) on Si-ended La₂SiO₅(010) (X1 oxyorthosilicate structure)", "family": "metal films on oxides and halides", "design": {"metal": "Re(0001)", "substrate": "La2SiO5(010):Si"}, "interface": "Re(0001) on Si-ended La₂SiO₅(010) (X1 oxyorthosilicate structure)", "metal_structure": "hcp", "model": "A clean film on a clean face, at 0 K. It is strained to a common cell with at least six of its atoms to a layer, and never to a smaller one or a multiple of that, even where the two lattices match, so it usually meets the face at many different sites. The work of adhesion is the work to part them, or twice the metal's surface energy if that is less. The contact angle follows from it by the Young–Dupré equation.", "method": "r²SCAN+rVV10 with PAW at 450 eV, in the DFT code. The learned potential PET-MAD searched for the face's reconstruction and the film's placing, and DFT relaxed the lowest that it found, with the ceramic's lower half held and the film's outer layers rigid. There is no dipole correction. Each material's crystal and surface energy, and an insulator's band edges, were calculated once beforehand, and aren't among this design's timed runs.", "check_against_measurements": {"summary": "The work of adhesion was compared with published wetting, mostly read at second hand (Harding 1970, Ogino 1973, Li 1992, Gladkikh 2015, and others). Nearly all is of liquid drops, whose works were divided by 0.78, the median ratio of the liquids' measured tensions to the calculated surface energies. On 46 pairs, changes were 0.73 J/m² off, against 0.84 for predicting none, but changes of substrate alone were no better than predicting none, and Fe, Co and Ni on silica came out about 1 J/m² too low. So the least change is supported only for a change of metal. A single contact angle, fitted to all pairs, does better, at 0.60. Pairs that reacted in the laboratory were left out, though some are allowed here, such as Ti on MgO. The angle was not scored, and the height and the barrier are unchecked. Three pairs that were found later, on Y₂O₃ and BaTiO₃, were missed by 0.4 to 0.6 J/m², and leave those figures nearly as they are. Only 16 of the listed crystals were compared, so the rest are unchecked, as are films of Sb, Bi and compounds.", "properties": {"work of adhesion": {"bar": "missed, with an error in a change of 0.73 J/m² where at most 0.45 was allowed, and 73% of signs right where 80% were needed", "least_change_taken_as_resolved": "0.8 J/m²"}}, "failed": {"a work of adhesion's change between two substrates": "an error in a change of 0.68 J/m², against a bar of 0.45 and 0.60 for predicting no change"}}, "known_limit": "The work to part is the strained film's, while the metal's surface energy is the unstrained one. The contact angle, the cap on the work of adhesion and any interface energy therefore mix the two, and may be biased where the strain changes the film's area by over 5%, as it does in this cell. The size of that bias wasn't calculated.", "warnings": ["This face's ending names its highest atoms, or an ionic crystal's highest cation, which needn't make up its whole outer plane."], "work_of_adhesion_J_per_m2": 1.11, "work_to_part_J_per_m2": 1.11, "work_to_part_before_sides_relax_J_per_m2": 1.51, "work_to_part_by_PET_MAD_J_per_m2": 0.87, "given_back_as_sides_relax_J_per_m2": {"film": 0.11, "ceramic": 0.3}, "contact_angle_degrees": 131, "metal_surface_energy_J_per_m2": 3.21, "ceramic_surface_energy_mean_of_both_faces_J_per_m2": 1.41, "first_layer_above_highest_ceramic_atom_angstrom": 2.1, "first_layer_to_nearest_ceramic_atom": {"Re–La": {"least_angstrom": 3.27, "mean_angstrom": 3.85, "film_atoms": 10, "film_atoms_near_the_least": 3, "near_means_within_angstrom": 0.35}, "Re–O": {"least_angstrom": 2.13, "mean_angstrom": 2.97, "film_atoms": 10, "film_atoms_near_the_least": 3, "near_means_within_angstrom": 0.35}, "Re–Si": {"least_angstrom": 3.2, "mean_angstrom": 3.94, "film_atoms": 10, "film_atoms_near_the_least": 5, "near_means_within_angstrom": 0.35}}, "in_the_top_angstrom_of_a_cell_of_the_bare_face": "4 O and 1 Si", "area_angstrom2": 61.9, "film_principal_strains": [-0.0217, -0.0354], "angle_as_laid_between_film_shortest_in_plane_bond_and_face_shortest_repeat_degrees": 19.3, "k_mesh": [4, 3, 1], "electron_barrier_with_HSE06_edges_eV": 2.24, "ceramic_HSE06_gap_on_its_mesh_eV": 6.28, "barrier_range_over_the_middle_atoms_eV": 0.56, "barrier_definition": "The bulk's HSE06 conduction edge, lined up on the electrostatic potential at the slab's middle atoms, less the slab's r²SCAN+rVV10 Fermi level. The range is the span of those atoms' line-ups. That span is between single sites of a thin, relaxed slab, and isn't the mean's error. In 173 test designs the innermost atoms alone moved the mean by at most about 0.25 eV.", "bulk_HSE06_and_r2SCAN_edges_seconds_on_16_CPUs": 377, "crystals": ["La₂SiO₅ is indexed in P21/c, with a = 9.288 Å, b = 7.463 Å, c = 7.031 Å, β = 108.5°, as DFT relaxed it. It started from the Materials Project's entry mp-5152, which PET-MAD relaxed first."], "structure_relaxed_by_PET_MAD": {"cell_angstrom": [[7.031, 0.0, 0.0], [-2.953, 8.806, 0.0], [0.0, 0.0, 34.045]], "elements": ["La", "O", "O", "La", "O", "O", "La", "O", "O", "La", "Si", "O", "O", "O", "O", "Si", "La", "O", "O", "La", "O", "O", "La", "O", "O", "La", "Si", "O", "O", "O", "O", "Si", "La", "O", "O", "La", "O", "O", "La", "O", "O", "La", "Si", "O", "O", "O", "O", "Si", "La", "O", "O", "La", "O", "O", "La", "O", "O", "La", "Si", "O", "O", "O", "O", "Si", "Re", "Re", "Re", "Re", "Re", "Re", "Re", "Re", "Re", "Re", "Re", "Re", "Re", "Re", "Re", "Re", "Re", "Re", "Re", "Re", "Re", "Re", "Re", "Re", "Re", "Re", "Re", "Re", "Re", "Re", "Re", "Re", "Re", "Re", "Re", "Re", "Re", "Re", "Re", "Re"], "positions_angstrom": [[0.23, 4.058, 5.5], [2.552, 3.244, 5.532], [-1.67, 5.214, 5.526], [2.354, 1.111, 5.811], [1.194, 8.275, 6.487], [0.144, 1.628, 5.527], [5.957, 1.136, 7.429], [1.504, 5.578, 7.096], [-0.82, 3.433, 7.473], [3.935, 4.529, 7.015], [1.456, 7.134, 7.601], [3.751, 1.999, 7.805], [1.385, 1.006, 8.055], [2.86, 7.541, 8.376], [0.318, 7.122, 8.813], [2.566, 1.809, 8.922], [0.106, 4.657, 9.191], [4.874, 5.478, 9.228], [2.184, 3.332, 9.354], [-1.948, 7.829, 9.542], [6.316, 0.836, 10.131], [2.873, 0.88, 10.206], [1.556, 7.848, 10.911], [-1.085, 3.371, 11.02], [1.389, 5.478, 11.103], [3.622, 4.504, 10.999], [6.129, 1.794, 11.424], [3.756, 7.014, 11.508], [-0.803, 7.628, 11.762], [4.873, 1.211, 12.289], [0.327, 1.808, 12.521], [-2.058, 7.032, 12.609], [0.475, 4.359, 12.987], [2.723, 3.419, 12.995], [5.172, 5.479, 13.048], [2.546, 1.032, 13.044], [1.122, 7.974, 14.0], [-2.361, 7.957, 13.885], [6.042, 1.132, 14.66], [1.822, 5.521, 14.863], [-0.768, 3.507, 14.791], [3.98, 4.24, 14.863], [1.503, 7.074, 15.28], [3.827, 1.778, 15.27], [1.348, 1.224, 15.288], [2.708, 7.827, 16.118], [0.306, 6.904, 16.394], [2.527, 1.751, 16.246], [0.273, 4.455, 16.915], [4.91, 5.236, 16.894], [2.453, 3.244, 16.833], [-1.923, 7.514, 16.278], [-0.605, 2.17, 17.328], [2.536, 0.669, 17.474], [1.954, 7.759, 18.7], [-0.881, 3.699, 19.419], [1.97, 5.515, 18.317], [3.726, 4.244, 18.78], [-0.573, 2.174, 18.936], [4.564, 8.172, 18.484], [-0.083, 8.582, 19.738], [5.4, 1.137, 19.555], [1.021, 1.81, 19.4], [1.67, 0.381, 18.889], [3.501, 2.776, 21.923], [0.994, 1.889, 21.784], [5.469, 0.993, 21.696], [1.511, 4.532, 21.861], [-1.031, 3.705, 21.629], [2.018, 7.112, 21.892], [-0.496, 6.294, 21.88], [4.01, 5.431, 21.849], [0.011, 8.897, 21.812], [-2.539, 8.035, 21.905], [4.508, 3.944, 24.048], [1.965, 3.051, 24.052], [-0.557, 2.186, 23.881], [2.488, 5.696, 24.068], [-0.041, 4.803, 24.003], [3.012, 8.365, 24.06], [0.488, 7.471, 24.054], [-2.024, 6.59, 24.064], [3.984, 1.286, 24.038], [-1.486, 9.246, 24.013], [3.482, 2.77, 26.32], [0.965, 1.889, 26.32], [5.479, 1.009, 26.32], [1.485, 4.531, 26.32], [-1.032, 3.65, 26.32], [2.006, 7.173, 26.32], [-0.511, 6.292, 26.32], [4.003, 5.412, 26.32], [0.009, 8.934, 26.32], [-2.508, 8.054, 26.32], [4.495, 3.944, 28.545], [1.977, 3.063, 28.545], [-0.54, 2.183, 28.545], [2.498, 5.705, 28.545], [-0.02, 4.825, 28.545], [3.018, 8.347, 28.545], [0.501, 7.466, 28.545], [-2.016, 6.586, 28.545], [3.974, 1.302, 28.545], [-1.496, 9.228, 28.545]]}, "structure_relaxed_by_DFT": {"cell_angstrom": [[7.031, 0.0, 0.0], [-2.953, 8.806, 0.0], [0.0, 0.0, 34.045]], "elements": ["La", "O", "O", "La", "O", "O", "La", "O", "O", "La", "Si", "O", "O", "O", "O", "Si", "La", "O", "O", "La", "O", "O", "La", "O", "O", "La", "Si", "O", "O", "O", "O", "Si", "La", "O", "O", "La", "O", "O", "La", "O", "O", "La", "Si", "O", "O", "O", "O", "Si", "La", "O", "O", "La", "O", "O", "La", "O", "O", "La", "Si", "O", "O", "O", "O", "Si", "Re", "Re", "Re", "Re", "Re", "Re", "Re", "Re", "Re", "Re", "Re", "Re", "Re", "Re", "Re", "Re", "Re", "Re", "Re", "Re", "Re", "Re", "Re", "Re", "Re", "Re", "Re", "Re", "Re", "Re", "Re", "Re", "Re", "Re", "Re", "Re", "Re", "Re", "Re", "Re"], "positions_angstrom": [[0.23, 4.058, 5.5], [2.552, 3.244, 5.532], [-1.67, 5.214, 5.526], [2.354, 1.111, 5.811], [1.194, 8.275, 6.487], [0.144, 1.628, 5.527], [5.957, 1.136, 7.429], [1.504, 5.578, 7.096], [-0.82, 3.433, 7.473], [3.935, 4.529, 7.015], [1.456, 7.134, 7.601], [3.751, 1.999, 7.805], [1.385, 1.006, 8.055], [2.86, 7.541, 8.376], [0.318, 7.122, 8.813], [2.566, 1.809, 8.922], [0.106, 4.657, 9.191], [4.874, 5.478, 9.228], [2.184, 3.332, 9.354], [-1.948, 7.829, 9.542], [6.316, 0.836, 10.131], [2.873, 0.88, 10.206], [1.556, 7.848, 10.911], [-1.085, 3.371, 11.02], [1.389, 5.478, 11.103], [3.622, 4.504, 10.999], [6.129, 1.794, 11.424], [3.756, 7.014, 11.508], [-0.803, 7.628, 11.762], [4.873, 1.211, 12.289], [0.327, 1.808, 12.521], [-2.058, 7.032, 12.609], [0.473, 4.351, 12.986], [2.73, 3.421, 12.963], [5.171, 5.482, 13.059], [2.544, 1.027, 13.048], [1.117, 7.951, 13.932], [-2.346, 7.98, 13.872], [6.048, 1.146, 14.672], [1.837, 5.5, 14.814], [-0.766, 3.528, 14.791], [3.976, 4.23, 14.863], [1.501, 7.055, 15.214], [3.823, 1.776, 15.26], [1.352, 1.235, 15.267], [2.699, 7.816, 16.057], [0.305, 6.878, 16.331], [2.526, 1.743, 16.243], [0.249, 4.451, 16.944], [4.913, 5.251, 16.856], [2.444, 3.232, 16.844], [-1.912, 7.507, 16.228], [-0.637, 2.078, 17.226], [2.547, 0.626, 17.444], [1.917, 7.803, 18.576], [-0.865, 3.674, 19.281], [1.94, 5.542, 18.291], [3.714, 4.305, 18.766], [-0.595, 2.13, 18.833], [4.529, 8.15, 18.411], [-0.117, 8.543, 19.701], [5.367, 1.138, 19.516], [0.984, 1.774, 19.319], [1.638, 0.344, 18.847], [3.502, 2.742, 21.902], [0.984, 1.882, 21.803], [5.457, 0.974, 21.673], [1.518, 4.511, 21.832], [-1.037, 3.682, 21.6], [2.01, 7.09, 21.872], [-0.498, 6.267, 21.863], [4.019, 5.419, 21.827], [-0.004, 8.873, 21.798], [-2.547, 8.023, 21.88], [4.502, 3.918, 23.952], [1.965, 3.037, 23.994], [-0.555, 2.168, 23.85], [2.488, 5.671, 23.991], [-0.043, 4.792, 23.92], [3.009, 8.338, 23.964], [0.49, 7.45, 23.99], [-2.033, 6.572, 23.986], [3.982, 1.262, 23.969], [-1.495, 9.224, 23.975], [3.484, 2.747, 26.294], [0.967, 1.866, 26.294], [5.481, 0.986, 26.294], [1.487, 4.508, 26.294], [-1.03, 3.628, 26.294], [2.008, 7.15, 26.294], [-0.51, 6.269, 26.294], [4.004, 5.389, 26.294], [0.011, 8.911, 26.294], [-2.506, 8.03, 26.294], [4.496, 3.921, 28.519], [1.979, 3.04, 28.519], [-0.538, 2.16, 28.519], [2.5, 5.682, 28.519], [-0.018, 4.802, 28.519], [3.02, 8.324, 28.519], [0.503, 7.443, 28.519], [-2.014, 6.563, 28.519], [3.976, 1.279, 28.519], [-1.494, 9.205, 28.519]]}, "run_times": ["search of a film's placings with PET-MAD (104 atoms): 92 s on 16 vCPUs (Intel Xeon).", "r²SCAN+rVV10 relaxation of a slab, 5 runs (40 to 104 atoms): 111 to 496 s each on 16 vCPUs (AMD EPYC, Intel Xeon).", "r²SCAN+rVV10 levels of a slab (104 atoms): 129 s on 16 vCPUs (AMD EPYC)."]}